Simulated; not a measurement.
{"formula": "Ni2Pd6Pt", "space_group": "C2/m", "property": "Bader charges", "method": {"name": "r²SCAN, with Bader's analysis of the density", "program": "our DFT code", "known_error": "In our tests on over 100 crystals, our DFT code's and VASP's mean charges of an element differed by 0.01 e in the median, and by about 0.3 e at most, in perchlorates, where our DFT code's match a calculation with all the electrons."}, "notes": ["Sites are numbered by element in the order of the structure's list, and are given only where an element's atoms differ by 0.05 e or more.", "A Bader charge is not an oxidation state: in a salt it's usually smaller, and in an alloy it also counts how the atoms share the space.", "Our own script averages the atoms' charges, and gives any maximum of the density on a bond between two like atoms of a non-metal or metalloid to those atoms.", "Electrons between the atoms, as in an electride, count as an atom's unless the density has a maximum there.", "The values leave out spin–orbit coupling.", "The remaining notes are on the crystal's structure and ground state.", "r²SCAN can give a metal moments that are too large, or that the real one lacks, and can choose the wrong order."], "values": {"mean_charges_e": {"Ni": 0.37, "Pd": -0.08, "Pt": -0.25}, "charges_of_unlike_sites_e": {"Pd1": -0.15, "Pd2": -0.1, "Pd3": -0.01}, "mean_basin_volumes_Å3": {"Ni": 10.9, "Pd": 14.8, "Pt": 17.0}}, "structure": {"cell": {"a": 8.678, "b": 3.886, "c": 8.079, "beta": 110.29}, "sites": [["Ni", "4i", 0.3406, 0, 0.4434], ["Pd", "4i", 0.0178, 0, 0.3452], ["Pd", "4i", 0.3176, 0, 0.758], ["Pd", "4i", 0.3391, 0, 0.1178], ["Pt", "2a", 0, 0, 0]], "relaxed_in": "r²SCAN", "starting_structure": "a calculated one from the Alexandria database"}, "ground_state": {"method": "r²SCAN", "program": "our DFT code", "energy_above_hull_meV_per_atom": 31, "magnetic_order": "ferromagnetic"}, "run_times": {"this_property": ["Our DFT code, r²SCAN single point with Bader charges, with its SCF unconverged (9 atoms, 810 k-points, spin-polarised): 4.0 min on 16 vCPUs (AMD EPYC).", "Our DFT code, r²SCAN single point with Bader charges (9 atoms, 810 k-points, spin-polarised): 3.2 min on 32 vCPUs (AMD EPYC).", "Together these used 2.8 vCPU-hours."]}}